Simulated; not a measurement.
{"formula": "MnFe8", "space_group": "I4/mmm", "property": "vacancy", "of": {"defect": "Mn vacancy", "charge": 0}, "method": {"name": "r²SCAN supercell, relaxed in a fixed cell", "program": "dft", "known_error": "In 25 pure metals the vacancy's energy was 0.3 eV from the measured one on average and up to 1.1 eV off; no alloy or metallic compound was checked, and of magnetic compounds only two oxides, whose O vacancies were 0.3 and 0.9 eV too high."}, "notes": ["It is in a ferrimagnetic supercell of 72 atoms that repeats every 10.4 Å.", "The remaining notes are on the crystal's structure and ground state.", "r²SCAN puts the magnetic metals Cr, Fe and Co too low in energy beside many of their compounds, so one that has been made can seem unstable, most of all where that element is among its competing phases.", "r²SCAN can give a metal moments that are too large, or that the real one lacks, and can choose the wrong order."], "caution": "Some of these results are doubtful; see the notes after them.", "structure": {"cell": {"a": 8.434, "c": 3.007}, "sites": [["Mn", "2a", 0, 0, 0], ["Fe", "8h", 0.3297, 0.3297, 0], ["Fe", "8i", 0.3335, 0, 0]], "relaxed_in": "r²SCAN", "starting_structure": "a calculated one from the Alexandria database"}, "values": {"formation_energy_with_its_atom_put_in_its_element_eV": 1.36, "the_same_with_no_atom_moved_eV": 2.01, "element_as": "antiferromagnetic δ-Mn (space group Im-3m, lower in r²SCAN than its usual form)", "change_of_net_moment_muB": 6.2}, "ground_state": {"method": "r²SCAN", "program": "dft", "energy_above_hull_meV_per_atom": 47, "magnetic_order": "ferrimagnetic"}, "notes_on_the_results": {"notes": ["Relaxing moves the nearest atoms: 12 Fe by between 0.15 Å inwards and 0.07 Å outwards; 2 Mn by 0.01 Å outwards.", "A learned potential (PET-OMat) gave DFT its first guess. It also pushed the atoms around this vacancy to look for other minima, and the lowest that it reached in that way led DFT to a higher form. Also relaxed: the same site from a pushed guess, 0.10 eV higher (its largest move is Fe's 2.42 Å and its shortest new contact is Fe–Fe at 2.48 Å).", "The crystal lies above a mixture that has elemental Mn, so Mn's chemical potential in it may be above the element's, which would raise the energy by as much.", "The remaining notes are on the crystal's structure and ground state.", "The crystal's relaxation moved far from the starting structure."]}, "run_times": {"this_property": ["The learned potential PET-OMat, relaxations of a supercell with a vacancy (71 atoms, 1 defect position): 34 s on 16 vCPUs (AMD EPYC).", "r²SCAN relaxation in a fixed cell, 3 runs (3×3×3 k-mesh, spin-polarised): from 70 s (71 atoms, 5 steps) to 3.0 min (71 atoms, 4 steps) on 16 vCPUs (AMD EPYC), summing to 5.4 min.", "r²SCAN single point, 2 runs (9 atoms, spin-polarised): 31 s (1,536 k-points) and 32 s (216 k-points) on 4 vCPUs (AMD EPYC 9R45).", "r²SCAN single point, 3 runs (71 atoms, spin-polarised): from 49 s (3×3×3 k-mesh) to 12 min (192 k-points) on 16 vCPUs (AMD EPYC), summing to 16 min.", "Together these used 5.8 vCPU-hours.", "Its runs, timed or not, include those on the perfect crystal, but not any shared ones behind its element's energy."]}}